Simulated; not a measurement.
{"formula": "SiSe2", "space_group": "I4/mcm", "property": "point defect", "of": {"defect": "Al on Si's site"}, "method": {"name": "r²SCAN+rVV10 supercell at one k-point, searched from several starting structures in PBEsol, corrected for its size, and set against HSE06's band edges", "program": "VASP 6.6.1, with our DFT code for the band edges and the permittivity, and pydefect 0.10.1 for the correction", "known_error": "Twenty-four acceptors' levels were 0.26 eV from measured ones on average, and mostly too deep; formation energies were 0.5 eV off for Schottky and Frenkel pairs, nearly all in halides, and a like calculation of neutral oxygen vacancies was 0.8 eV off."}, "notes": ["Charges from +1 to −1 were calculated, in a supercell of 48 atoms whose images lie 11.8 Å apart. There, at one mean-value k-point, away from Γ, VASP relaxed seven defect structures with PBEsol, and then, with r²SCAN+rVV10, the best at each charge that the defect held. A relaxation stops, often at its first step in the second functional, once it is predicted to gain under 4 meV more in the first or 8 meV in the second, and that gain is counted. One that runs out of steps may have up to 50 meV left. The size correction (after Kumagai and Oba) uses a static permittivity of 4.2 to 9.0 by axis.", "The remaining notes are on the crystal's structure and ground state.", "The gap in r²SCAN+rVV10 is typically 20 to 30% too narrow, by our tests."], "caution": "Some of these results are doubtful; see the notes after them.", "values": {"host_band_gap_eV": 2.5, "stable_charges": [0, -1], "transition_levels": [{"charges": "0/-1", "above_valence_band_eV": 0.74, "below_conduction_band_eV": 1.76}], "formation_energy_with_fermi_level_at_valence_band_top_eV": {"+1": 1.36, "0": 0.76, "-1": 1.51}, "formation_energy_with_fermi_level_in_mid_gap_eV": 0.26, "growth_for_these_energies": {"favours_the_defect": "most", "chemical_potentials_from_elements_at_0_K_eV": {"Al": -2.48, "Si": -1.42}, "in_equilibrium_with": ["elemental Se", "solid Al₂Se₃ from the Materials Project"]}, "unpaired_electrons": {"0": 1, "-1": 0}}, "structure": {"cell": {"a": 7.822, "c": 5.91}, "sites": [["Si", "4b", 0, 0.5, 0.25], ["Se", "8h", 0.1573, 0.6573, 0]], "relaxed_in": "r²SCAN+rVV10", "starting_structure": "a calculated one from the Materials Project"}, "ground_state": {"method": "r²SCAN+rVV10", "program": "our DFT code", "energy_above_hull_meV_per_atom": 30, "magnetic_order": "none"}, "notes_on_the_results": {"notes": ["Aligned by the mean electrostatic potential, HSE06's valence-band top lies 0.35 eV below r²SCAN+rVV10's, and its conduction-band bottom 0.25 eV above r²SCAN+rVV10's, whose gap is 1.90 eV with the supercell's settings. Unless it is said below, a deep level stays put while those edges move, so its depth changes by that edge's shift.", "At a charge of −1, it has 4 Se at 2.39 Å, where Si had 4 Se at 2.28 Å. At a charge of 0, with one unpaired electron and 68% of the atoms' spin on eight Se, it has 4 Se at 2.39 Å, where Si had 4 Se at 2.28 Å.", "The following capture's numbers are only for information, and aren't settled, since its level may in truth be shallow. At a charge of 0 the defect can capture an electron from the conduction-band bottom, which frees 1.76 eV. The atoms then move, by 1.0 amu^½ Å in mass-weighted distance, and give 0.08 eV to phonons, so the emission peaks at 1.68 eV. Of that relaxation, 0.07 eV is the correction for the cell's size, mostly for the ions' polarisation beyond it. The motion and its forces are only those within the cell. They relax too little within the cell for the phonons' energy to be told from noise, but by a classical estimate the band is 0.15 eV wide at half its height at 300 K. The two states' parabolas cross 9.2 eV up, which is the classical barrier to capture without light. Any error in HSE06's gap passes into these energies.", "These further numbers aren't settled. At a charge of 0 the search for a trapped hole found one that is bound by 0.93 eV, but only 18% of it lies on its leading atom. The distortion that traps the hole costs 0.12 eV, so that its light would peak at 1.45 eV.", "With the Fermi level less than 1.00 eV below the conduction-band bottom its energy is below zero, so it would form until it had pushed the Fermi level back.", "At a charge of +1, where it isn't stable, the last carriers may be the band's own, which only so small a cell holds near the defect. The depth of the level (0/−1) is nearly all the valence-band top's move to HSE06's and the size correction, so it may in truth be shallow. Only the nearest neighbours are listed, so longer bonds may be left out. HSE06 often makes so wide a gap too narrow, by a few tenths of an eV or, in the widest, by over 2 eV, so levels may lie further from one edge or both than is given, and one just inside the true gap may be missed. The edges' error also passes into the formation energies of charged states, and of those with a shallow or localised carrier.", "The remaining notes are on the crystal's structure and ground state.", "The crystal lies 30 meV per atom above another structure of this formula, one built by analogy with a form of SiS₂, in space group P2_1/c, whose strongest bonds, judged by their lengths, form layers."]}, "run_times": {"this_property": ["Our DFT code, r²SCAN single point, 2 runs (6 atoms): 5 s (45 k-points) and 7 s (256 k-points) on 4 vCPUs (AMD EPYC).", "Our DFT code, r²SCAN single point with band energies, 3 runs (6 atoms, 45 k-points): from 5 s (bands at 25 k-points) to 10 s (bands at 60 k-points) on 4 vCPUs (AMD EPYC), summing to 22 s.", "Our DFT code, HSE06 single point with band energies (6 atoms, 45 k-points, bands at 3 k-points): 19 s on 16 vCPUs (Intel Xeon).", "Our DFT code, r²SCAN single point with band energies (6 atoms, 5×5×5 k-mesh, bands at 4 k-points): 5 s on 4 vCPUs (Intel Xeon).", "Our DFT code, r²SCAN DFPT Γ-point phonons, permittivity and Born charges with their ground state (6 atoms, 96 k-points, further k-points of its own for the field's response): 21 s on 16 vCPUs (Intel Xeon).", "pydefect, finite-size charge corrections, 15 runs: 2 to 3 s each on 4 vCPUs (Intel Xeon), summing to 34 s.", "Its runs, timed or not, include those on the perfect crystal, and any on an element, but not those behind its hull of competing phases."]}}